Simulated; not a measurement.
{"formula": "CaVSb2O8", "space_group": "Cmmm", "property": "altermagnetism and spin splitting", "method": {"name": "r²SCAN+U (U = 1 eV on V)", "program": "dft", "known_error": "Its classing of a given order agreed with a second analysis for all 137 antiferromagnets in our tests, so it is as sure as the calculated order and structure."}, "notes": ["The values leave out spin–orbit coupling.", "The remaining notes are on the crystal's structure and ground state.", "r²SCAN+U can choose the wrong magnetic order, or give one to a crystal that really has none.", "A U can give moments to a compound with one d electron that really has none, as it does the metal SrVO₃, and VO₂, whose ions really pair."], "values": {"is_altermagnet": false, "largest_spin_moment_within_a_sphere_μB": 0.81}, "structure": {"cell": {"a": 6.561, "b": 6.913, "c": 6.27}, "sites": [["Ca", "2a", 0, 0, 0], ["V", "2d", 0, 0, 0.5], ["Sb", "4l", 0, 0.5, 0.2551], ["O", "4i", 0, 0.3234, 0], ["O", "4j", 0, 0.3031, 0.5], ["O", "8o", 0.2036, 0, 0.2857]], "relaxed_in": "r²SCAN+U (U = 1 eV on V)", "starting_structure": "a calculated one from the Alexandria database"}, "ground_state": {"method": "r²SCAN+U", "program": "dft", "energy_above_hull_meV_per_atom": 122, "magnetic_order": "antiferromagnetic"}, "notes_on_the_results": {"notes": ["In the calculated order, spins are opposed in all of the V–V pairs at 4.77 Å and in all at 6.27 Å. The real crystal's pattern can be another.", "It isn't an altermagnet, since a translation takes one spin's atoms to the other's, which makes the two spins' bands the same at every k-point. None of the orders that were searched is one."]}}